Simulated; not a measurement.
{"formula": "Ca3VN3", "space_group": "Cmcm", "property": "effective masses", "method": {"name": "r²SCAN without spin–orbit coupling or phonons, as the bare bands' conductivity masses, averaged over each edge's carriers at 300 K", "program": "The DFT code and BoltzTraP2 26.3.1"}, "notes": ["A carrier's mass is the harmonic mean over directions.", "The distance to the next band is the least at one k-point, among the states within 0.1 eV of the edge.", "Values are capped at 50 mₑ. A heavier mass is only rough, and the interpolation's noise can make it far too light.", "Coordinates of k are in the reciprocal axes of the conventional cell."], "caution": "Some of these results are doubtful; see the notes after them.", "values": {"electron_mass_mₑ": 1.1, "electron_masses_by_direction_mₑ": {"along c": 0.8, "along a": 1.3, "along b": 1.4}, "electron_density_of_states_mass_mₑ": 1.7, "effective_density_of_conduction_states_at_300_K_per_cm3": 5.6e+19, "conduction_bottom_at": "near k = (0.3, 0, 0)", "distance_to_the_next_conduction_band_eV": 0.11, "hole_mass_mₑ": 1.4, "hole_masses_by_direction_mₑ": {"along c": 0.47, "along a": "over 50", "along b": "over 50"}, "hole_density_of_states_mass_mₑ": 10, "effective_density_of_valence_states_at_300_K_per_cm3": 8.1e+20, "valence_top_at": "zone-boundary point k = (0, 0, 0.5)", "distance_to_the_next_valence_band_eV": 0.0}, "structure": {"cell": {"a": 8.489, "b": 10.33, "c": 5.053}, "sites": [["Ca", "4c", 0, 0.1082, 0.25], ["Ca", "8g", 0.2139, 0.3848, 0.25], ["V", "4c", 0, 0.6973, 0.25], ["N", "4c", 0, 0.8728, 0.25], ["N", "8g", 0.1928, 0.6241, 0.25]], "relaxed_in": "r²SCAN", "starting_structure": "a measured one from the Crystallography Open Database"}, "ground_state": {"method": "r²SCAN", "program": "dft", "energy_above_hull_meV_per_atom": 0, "magnetic_order": "none"}, "notes_on_the_results": {"notes": ["Holes, whose edge lies at the zone-boundary point k = (0, 0, 0.5): 0.47 mₑ along c, 120 along a and 140 along b, with a harmonic mean of 1.41. Their density-of-states mass, with all bands and valleys, is 10.1 mₑ. Two bands meet at the edge.", "HSE06 puts the conduction bottom at zone-boundary point k = (0, 0, 0.5), so the electrons' masses may differ from these.", "The gap of these bands, 1.06 eV, is well under HSE06's with spin–orbit coupling, 1.89, so their edges may be other states than the real ones, or have other shapes.", "The remaining notes are on the crystal's structure and ground state.", "At its size, the gap in r²SCAN is typically 20 to 40% too narrow, by our tests, and can be under half the real one."], "on_the_method": {"known_error": "These bands' gap is far from HSE06's, which our tests don't cover, and a light band's mass can then be off by a factor of two or more."}}, "run_times": {"this_property": ["r²SCAN single point with band energies, 2 runs (14 atoms, 48 k-points): 6 s (bands at 52 k-points) and 8 s (bands at 2 k-points) on 4 vCPUs.", "r²SCAN single point with band energies, 5 runs (14 atoms, 48 k-points): from 8 s (bands at 320 k-points) to 19 s (bands at 251 k-points) on 16 vCPUs (AMD EPYC), summing to 68 s.", "BoltzTraP2, band interpolation and Boltzmann transport (14 atoms, 4 bands, 779 irreducible k-points): 23 s on 4 vCPUs (AMD EPYC).", "Together these used 21 vCPU-minutes."]}}